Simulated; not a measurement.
{"series": "Loss of F from GeFₙMe₄₋ₙ as a radical, in the gas", "what_changes": "the number of F ligands, n", "about": "These values are gathered from the members' own records, and the series may have further members that aren't given here. A pair of members is compared in the methods that have both. The methods disagree on it if two put it in opposite orders, each by more than any stated margin, and it's otherwise too close to tell if one is within that margin. Signs are counted likewise. A percentage is null where the mean size is within the margin. Agreement between methods doesn't show that they're right.", "quantities": [{"quantity": "the reaction's enthalpy at 298 K, in kJ/mol", "methods_and_checks": ["Single points, in Gaussian bases, on PBE0-D3(BJ) structures, with shared vibrational and spin–orbit terms. CCSD(T) is in a triple-zeta basis, with MP2's correction to quadruple zeta. A member may never have been made. The check that follows covers only the members that are marked as within it. On 36 measured main-group bond enthalpies (nearly all to H, halogens or alkyls, and none of them to Ga or In), ωB97M-V is off by a mean of 10 kJ/mol (3.1%), and passes the marks that were set beforehand."], "members": [{"member": "GeMe3F", "note": "It's within the check.", "ωB97M-V": 559.3, "PBE0-D3(BJ)": 545.0, "r²SCAN-D4": 553.9, "ωB97M(2)": 562.6, "CCSD(T)": 560.9}, {"member": "GeMe2F2", "note": "It's within the check.", "ωB97M-V": 554.5, "PBE0-D3(BJ)": 541.8, "r²SCAN-D4": 550.1, "ωB97M(2)": 559.8, "CCSD(T)": 561.2}, {"member": "GeMeF3", "note": "It's within the check.", "ωB97M-V": 533.9, "PBE0-D3(BJ)": 522.9, "r²SCAN-D4": 529.9, "ωB97M(2)": 541.2, "CCSD(T)": 546.4}, {"member": "GeF4", "note": "It's within the check.", "ωB97M-V": 507.8, "PBE0-D3(BJ)": 498.4, "r²SCAN-D4": 505.4, "ωB97M(2)": 516.2, "CCSD(T)": 526.0}], "agreement": {"margin": 4.0, "all methods": {"on_each_member's_sign": {"agree": 4, "disagree": 0}, "on_each_pair's_order": {"agree": 5, "disagree": 0, "too_close_to_tell": 1}}, "PBE0-D3(BJ) against ωB97M-V": {"on_each_member's_sign": {"agree": 4, "disagree": 0}, "on_each_pair's_order": {"agree": 5, "disagree": 0, "too_close_to_tell": 1}, "mean_difference": -11.9, "mean_absolute_difference_as_percent_of_the_mean_size": 2.2, "mean_absolute_difference_in_changes_between_members_as_percent_of_their_mean_size": 9.4}, "r²SCAN-D4 against ωB97M-V": {"on_each_member's_sign": {"agree": 4, "disagree": 0}, "on_each_pair's_order": {"agree": 5, "disagree": 0, "too_close_to_tell": 1}, "mean_difference": -4.05, "mean_absolute_difference_as_percent_of_the_mean_size": 0.8, "mean_absolute_difference_in_changes_between_members_as_percent_of_their_mean_size": 5.4}, "ωB97M(2) against ωB97M-V": {"on_each_member's_sign": {"agree": 4, "disagree": 0}, "on_each_pair's_order": {"agree": 5, "disagree": 0, "too_close_to_tell": 1}, "mean_difference": 6.08, "mean_absolute_difference_as_percent_of_the_mean_size": 1.1, "mean_absolute_difference_in_changes_between_members_as_percent_of_their_mean_size": 9.9}, "CCSD(T) against ωB97M-V": {"on_each_member's_sign": {"agree": 4, "disagree": 0}, "on_each_pair's_order": {"agree": 5, "disagree": 0, "too_close_to_tell": 1}, "mean_difference": 9.75, "mean_absolute_difference_as_percent_of_the_mean_size": 1.8, "mean_absolute_difference_in_changes_between_members_as_percent_of_their_mean_size": 31.8}}}, {"quantity": "the length of the bond that breaks, in Å", "methods_and_checks": ["Relaxed in PBE0-D3(BJ), in the DFT code. On 33 measured gas-phase bond lengths, PBE0-D3(BJ) is off by a mean of 0.009 Å (0.5%), and passes the marks that were set beforehand."], "members": [{"member": "GeMe3F", "PBE0-D3(BJ)": 1.757}, {"member": "GeMe2F2", "PBE0-D3(BJ)": 1.733}, {"member": "GeMeF3", "PBE0-D3(BJ)": 1.709}, {"member": "GeF4", "PBE0-D3(BJ)": 1.686}]}]}